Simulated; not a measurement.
{"title": "First ligand exchange, on Si(100)-(2×1), with one NH₂ and one H on each dimer, and every NH₂ on the same side of the row: MoO₂Cl₂ binds at N–H and loses Cl as HCl", "sort": "first ligand exchange", "process": "Steps of this sort occur in a precursor's half-cycle of atomic layer deposition. These molecules and this surface are one of many combinations that were calculated for comparison, and need not be a working process.", "equation": "N–H* + MoO₂Cl₂ → N–MoO₂Cl* + HCl", "notation": "A star marks what is bound to the surface.", "surface": "Si(100)-(2×1), with one NH₂ and one H on each dimer, and every NH₂ on the same side of the row", "molecules": ["MoO₂Cl₂, dichlorodioxomolybdenum", "HCl, hydrogen chloride"], "series": [{"series": "on several surfaces: MoO₂Cl₂ binds at X–H and loses Cl as HCl", "what_changes": "the surface", "here": "Si(100)-(2×1), with one NH₂ and one H on each dimer, and every NH₂ on the same side of the row"}], "method": {"slab": "The slab was cut from the bulk crystal, with 7 atomic layers and an H-capped back. The lowest 2 layers and their H are held. The top's arrangement is the lowest in DFT of several that annealing with the learned potential PET-MAD-S proposed. The cell has r²SCAN+rVV10's own lattice constants. For this record DFT relaxed all but the 32 held atoms of the slab's 88 (Si₅₆N₄H₂₈), in a periodic cell of 10.87 by 10.87 Å at 90° (1.18 nm²) that is 27.5 Å high.", "dft": "Plane-wave PAW DFT in our DFT code, with a cutoff of 540 eV (around which the plane waves fade out), a 2×2 mesh of k-points shifted from Γ by 0.5 and 0.5 of a step, Gaussian smearing of 0.01 eV and a dipole correction. Each gas is one molecule in a box, at the same cutoff. Structures were converged on r²SCAN+rVV10's own forces, to 0.03 eV/Å unless a doubt says otherwise, by our optimiser, in which a learned potential only chooses the next point. Each energy is then a single point with a search for lower electronic states, magnetic ones included. The values in HSE06-D3(BJ), rev-vdW-DF2, RPBE and ωB97M-V are such single points on r²SCAN+rVV10's structures, and not those methods' own minima or saddles. RPBE has no dispersion term, so can put a state that dispersion binds, as it does a large adsorbed molecule, far too high.", "search": "Paths were searched with the potential PET-MAD (PET-MAD-S 1.6, learned from r²SCAN without spin), with D3(BJ) added. From 8 choices of reacting atoms it relaxed 208 poses with the bonds half made, tried to climb from 32 of them to saddles, and drove the bonds from 20 other starts, and found 41 paths, repeats included. The choices were of these sorts: at an NH₂ bonded to one Si, with that group's own hydrogen; at an NH₂ bonded to one Si, with the proton brought to an NH₂ bonded to one Si; at an NH₂ bonded to one Si, with that group's own hydrogen, from a start that also touches an NH₂ bonded to one Si. A second learned potential made 174 further searches for saddles and relaxed 200 poses of the adsorbed gas. The path that is given began as the second potential's proposal. 6 of the lowest paths were then tried in DFT. The record gives one that runs downhill from the gas if there is one, and otherwise the lowest, preferring those without side reactions. Each saddle has a negative curvature in DFT, and was followed down on both sides. A lower path, or another reaction altogether, may exist. Any barrier between the gas and the path's start wasn't searched for in DFT.", "clusters": "A value “on a cluster” is the slab's in HSE06-D3(BJ), plus the named method's less HSE06-D3(BJ)'s on H10Cl2MoN2O2Si3, which is cut from each structure around the reacting atoms, with H on its 6 cut bonds. A gas is its own cluster. Those runs are our DFT code's, all-electron and scalar-relativistic, with the functionals in x2c-TZVPPall with added diffuse functions, and with no counterpoise correction. CCSD(T) is on restricted Hartree–Fock orbitals, with a frozen core and frozen natural orbitals, in x2c-TZVPPall, and MP2 adds the step to x2c-QZVPPall with diffuse functions, without extrapolating. Whatever the cluster leaves out, such as most of a molecule's binding by dispersion, stays the hybrid's. As a test of the cut, the change from r²SCAN+rVV10 to HSE06-D3(BJ) in the barrier differs by 0.00 eV between cluster and slab, or 1% of that value.", "zero_point_terms": "They are harmonic, from the vibrations of 13 atoms at and around the reacting bonds, with all the others held. Each is for r²SCAN+rVV10's own states, and needn't suit a method whose value is between others.", "warnings": "The optimiser's points go through the program's interface for dynamics, which can warn of a trajectory's energy whenever the search jumps to an unrelated structure. A real change of electronic state at a given structure shows against its single point, and is then listed as a doubt."}, "known_errors": ["This sort of step missed our check against measurements. Against 4 measured apparent activation energies, of silanes with silica's OH and of water with Al–CH₃, with zero-point terms added, r²SCAN+rVV10 was off by 0.27 eV on average (31% of their mean size), and too low in 2. On the same structures the error was 0.26 eV (30%) in HSE06-D3(BJ), 0.28 eV (33%) in rev-vdW-DF2, 0.48 eV (56%) in RPBE. Of 5 differences over 0.3 eV between those cases, r²SCAN+rVV10 had the right sign in 3, and was off by 0.45 eV (55%) on average. One reference was measured in supercritical CO₂, and one is our slope through two measured rates. No barrier of a metal precursor, or on a nitride, was checked. As a rough test of energies, one molecule's ligand exchanges in r²SCAN+rVV10 released this share of a whole cycle's measured heat, which includes the film's condensation: 72% for Al₂O₃.", "In 97 random steps of this kind, searched with one potential, a second search with twice the tries found a path more than 0.1 eV lower, or one with no barrier, in 16, where barriers averaged 0.9 eV. Three slower ones hadn't ended, and neither search can find a mechanism that wasn't among its routes.", "On our structures, mostly of non-metals, VASP's single points repeated 133 of r²SCAN+rVV10's barriers to 0.008 eV on average (1% of their mean size), and 159 reaction energies to 0.012 eV (1%). A finer k-mesh moved such values by under 0.01 eV on average (under 1%), and by 0.17 eV at most.", "Energies are electronic ones, extrapolated to no smearing, with no zero-point, thermal or entropy terms and no spin–orbit coupling. They hold for this slab and coverage, and the slab's size wasn't varied for this case."], "reacting_bonds": {"site_and_mechanism": "at an NH₂ bonded to one Si, with the proton brought to an NH₂ bonded to one Si", "bonds_to_form": ["Mo89–N86"], "bonds_to_break": ["N86–H87", "Mo89–Cl93"], "pairs_that_the_search_drew_together": ["H87–Cl93", "H87–N73"]}, "outcome": "Two saddles were found on the path. The path's largest rise is from the path's start to the products apart.", "values": [{"quantity": "barrier", "definition": "The energy of saddle 1 less that of the path's start. It's the path's largest rise from a minimum to a later saddle.", "eV": {"r²SCAN+rVV10": 0.51, "CCSD(T) on a cluster": 0.62, "HSE06-D3(BJ)": 0.53, "rev-vdW-DF2": 0.46, "RPBE": 0.59, "ωB97M-V on a cluster": 0.64}, "agreement": "The slab's 3 methods with dispersion span 0.07 eV, or 14% of r²SCAN+rVV10's value.", "zero_point_term_to_add_eV": {"r²SCAN+rVV10": -0.1}}, {"quantity": "saddle's energy from the gas", "definition": "The energy of saddle 1 less that of the reactants apart. It's negative where the saddle lies below the gas's level.", "eV": {"r²SCAN+rVV10": -0.69, "CCSD(T) on a cluster": null, "HSE06-D3(BJ)": -0.83, "rev-vdW-DF2": -0.61, "RPBE": 0.65, "ωB97M-V on a cluster": -0.71}, "agreement": "The slab's 3 methods with dispersion agree on the sign, and span 0.22 eV, or 32% of r²SCAN+rVV10's value. RPBE, without dispersion, has the opposite sign to r²SCAN+rVV10.", "zero_point_term_to_add_eV": {"r²SCAN+rVV10": -0.02}}, {"quantity": "reverse barrier", "definition": "The energy of saddle 1 less that of intermediate 1. It's the largest such rise on the way back from the path's end. In RPBE, another of the path's saddles or minima gives a larger value, which is the one given.", "eV": {"r²SCAN+rVV10": 0.39, "CCSD(T) on a cluster": 0.48, "HSE06-D3(BJ)": 0.43, "rev-vdW-DF2": 0.37, "RPBE": 0.38, "ωB97M-V on a cluster": 0.49}, "agreement": "The slab's 3 methods with dispersion span 0.06 eV, or 15% of r²SCAN+rVV10's value.", "zero_point_term_to_add_eV": {"r²SCAN+rVV10": -0.11}}, {"quantity": "largest rise", "definition": "Each method's own largest rise from one state to a later one, between the reactants and the products, among the states that it calculated. In r²SCAN+rVV10 it's from the path's start to the products apart.", "eV": {"r²SCAN+rVV10": 1.18, "CCSD(T) on a cluster": 1.15, "HSE06-D3(BJ)": 1.14, "rev-vdW-DF2": 1.06, "RPBE": 0.65, "ωB97M-V on a cluster": 1.16}, "agreement": "The slab's 3 methods with dispersion span 0.12 eV, or 10% of r²SCAN+rVV10's value.", "zero_point_term_to_add_eV": {"r²SCAN+rVV10": -0.2}}, {"quantity": "adsorption energy", "definition": "The energy of the path's start less that of the reactants apart. It's negative where the gas binds, before it reacts. Only places near the reacting sites were searched.", "eV": {"r²SCAN+rVV10": -1.19, "CCSD(T) on a cluster": null, "HSE06-D3(BJ)": -1.36, "rev-vdW-DF2": -1.07, "RPBE": 0.06, "ωB97M-V on a cluster": -1.35}, "agreement": "The slab's 3 methods with dispersion agree on the sign, and span 0.29 eV, or 24% of r²SCAN+rVV10's value. RPBE, without dispersion, has the opposite sign to r²SCAN+rVV10.", "zero_point_term_to_add_eV": {"r²SCAN+rVV10": 0.09}}, {"quantity": "reaction energy", "definition": "The energy of the products apart less that of the reactants apart. It's negative where the step releases energy. The surface after was relaxed from this path's end, and may not be in its lowest form.", "eV": {"r²SCAN+rVV10": -0.01, "CCSD(T) on a cluster": null, "HSE06-D3(BJ)": -0.22, "rev-vdW-DF2": -0.01, "RPBE": 0.59, "ωB97M-V on a cluster": -0.19}, "agreement": "The slab's 3 methods with dispersion agree on the sign, and span 0.21 eV.", "zero_point_term_to_add_eV": {"r²SCAN+rVV10": -0.11}}, {"quantity": "reaction energy before anything leaves", "definition": "The energy of the path's end less that of the reactants apart. At the path's end the acid is a salt, with its proton on N73, 1.9 Å from the halide.", "eV": {"r²SCAN+rVV10": -0.92, "CCSD(T) on a cluster": null, "HSE06-D3(BJ)": -1.16, "rev-vdW-DF2": -0.87, "RPBE": 0.26, "ωB97M-V on a cluster": -0.98}, "agreement": "The slab's 3 methods with dispersion agree on the sign, and span 0.29 eV, or 32% of r²SCAN+rVV10's value. RPBE, without dispersion, has the opposite sign to r²SCAN+rVV10.", "zero_point_term_to_add_eV": {"r²SCAN+rVV10": 0.04}}, {"quantity": "desorption energy of what leaves", "definition": "The energy of the products apart less that of the path's end. It includes the surface's relaxation afterwards, and no barrier to it was searched for. At the path's end the acid is a salt, with its proton on N73, 1.9 Å from the halide.", "eV": {"CCSD(T) on a cluster": 0.76, "HSE06-D3(BJ)": 0.94, "rev-vdW-DF2": 0.86, "RPBE": 0.32, "ωB97M-V on a cluster": 0.79}, "zero_point_term_to_add_eV": {"r²SCAN+rVV10": -0.15}}], "rate_constants": {"about": "log₁₀ of rates in s⁻¹ over one saddle at one site, by harmonic transition-state theory. Each takes its method's energies, and r²SCAN+rVV10's quantum vibrations of the atoms that the zero-point terms cover, with those under 50 cm⁻¹ raised to that. The spread is that of the methods with dispersion. It isn't the whole error, since tunnelling, other paths, anharmonic motion and the other atoms' entropy are left out. None is given where a barrier is too low for the theory, or from a molecule that the method binds by under 3kT. They haven't been checked against measurements, and aren't rates of growth or etching.", "tables": [{"of": "From the gas over saddle 1. It's for a free site and an ideal gas at 1 Torr, and holds while adsorbed molecules mostly desorb again. None is given where they would mostly fill the site. The products lie above this saddle, so the whole step can be far slower.", "rates": [{"celsius": 300, "log10_per_second": {"r²SCAN+rVV10": null, "HSE06-D3(BJ)": null, "rev-vdW-DF2": 4.4, "RPBE": -6.7, "ωB97M-V on a cluster": null}}, {"celsius": 400, "log10_per_second": {"r²SCAN+rVV10": 4.2, "HSE06-D3(BJ)": null, "rev-vdW-DF2": 3.6, "RPBE": -5.8, "ωB97M-V on a cluster": 4.4}}]}, {"of": "From the path's start over saddle 1. The molecule can desorb instead, so this doesn't rank gases by how readily they react. The products lie above this saddle, so the whole step can be far slower.", "rates": [{"celsius": 100, "log10_per_second": {"r²SCAN+rVV10": 6.8, "CCSD(T) on a cluster": null, "HSE06-D3(BJ)": 6.5, "rev-vdW-DF2": 7.5, "RPBE": null, "ωB97M-V on a cluster": 5.1}}, {"celsius": 200, "log10_per_second": {"r²SCAN+rVV10": 8.0, "CCSD(T) on a cluster": null, "HSE06-D3(BJ)": 7.7, "rev-vdW-DF2": 8.5, "RPBE": null, "ωB97M-V on a cluster": 6.6}}, {"celsius": 300, "log10_per_second": {"r²SCAN+rVV10": 8.7, "CCSD(T) on a cluster": null, "HSE06-D3(BJ)": 8.5, "rev-vdW-DF2": 9.1, "RPBE": null, "ωB97M-V on a cluster": 7.6}}, {"celsius": 400, "log10_per_second": {"r²SCAN+rVV10": 9.3, "CCSD(T) on a cluster": null, "HSE06-D3(BJ)": 9.1, "rev-vdW-DF2": 9.6, "RPBE": null, "ωB97M-V on a cluster": 8.3}}]}, {"of": "Backwards from intermediate 1 over saddle 1. The molecule can desorb instead, so this doesn't rank gases by how readily they react. In RPBE another saddle or minimum gives a larger rise, so there the step is probably slower.", "rates": [{"celsius": 100, "log10_per_second": {"r²SCAN+rVV10": 8.8, "CCSD(T) on a cluster": 7.5, "HSE06-D3(BJ)": 8.2, "rev-vdW-DF2": 9.0, "RPBE": null, "ωB97M-V on a cluster": 7.4}, "spread_in_decades": 1.6}, {"celsius": 200, "log10_per_second": {"r²SCAN+rVV10": 9.6, "CCSD(T) on a cluster": 8.6, "HSE06-D3(BJ)": 9.1, "rev-vdW-DF2": 9.8, "RPBE": null, "ωB97M-V on a cluster": 8.5}, "spread_in_decades": 1.3}, {"celsius": 300, "log10_per_second": {"r²SCAN+rVV10": 10.1, "CCSD(T) on a cluster": 9.3, "HSE06-D3(BJ)": 9.7, "rev-vdW-DF2": 10.3, "RPBE": null, "ωB97M-V on a cluster": 9.2}, "spread_in_decades": 1.1}, {"celsius": 400, "log10_per_second": {"r²SCAN+rVV10": 10.5, "CCSD(T) on a cluster": 9.8, "HSE06-D3(BJ)": 10.2, "rev-vdW-DF2": 10.6, "RPBE": null, "ωB97M-V on a cluster": 9.8}, "spread_in_decades": 0.8}]}]}, "notes": ["A separate search over sites and conformers found no product of this equation alone that lies more than 0.05 eV below this path's.", "CCSD(T) on a cluster gave no energy for the arriving gas. Its T₁ diagnostic of 0.025 is too large for one reference to be trusted."], "states": {"about": "All of these are r²SCAN+rVV10's, unless a key names another method. An atom's number is its place in the cell, and a bonded neighbour is any atom within about 1.3 times the sum of the covalent radii, which at a saddle can be a mere contact. Energies count from the surface before the step, with any arriving gas far away. An imaginary wavenumber is from DFT's curvature along a direction that the optimiser's model gave, so its size is a lower limit. Stiff vibrations are the harmonic ones above 1300 cm⁻¹, of the atoms around the reacting bonds alone. Bader's charges are left out where their basins were doubtful, and on a slab with covalent bonds between like atoms, where their signs can mislead. Löwdin's are on another scale, and are too positive by the electrons that their orbitals miss, as their mean shows. A slab's gap and edges are those of the whole thin slab at its k-points, surface states and underside included, so they aren't the material's own. Those points omit Γ, so they can overstate even the slab's gap, and serve only to compare states. Where a molecule has no bound empty level, its LUMO is a state of its box. The dipole is the whole cell's, and is positive where its positive end is on top.", "in_order": [{"state": "the surface before the step", "is": "a minimum", "lengths_Å": {"N86–H87": 1.01, "H87–N73": 4.67}, "stiff_vibrations_per_cm": [1574, 1576, 3498, 3499, 3592, 3593], "bonded_neighbours_Å": {"N73": "H75 1.01, H74 1.01, Si49 1.74", "N86": "H88 1.01, H87 1.01, Si56 1.74", "H87": "N86 1.01"}, "loewdin_charges_e": {"N73": -0.86, "N86": -0.86, "H87": 0.33, "mean of all atoms": 0.04}, "gap_eV": {"r²SCAN+rVV10": 1.51, "HSE06-D3(BJ)": 1.96}, "band_edges_from_the_vacuum_eV": {"r²SCAN+rVV10": {"highest_filled": -4.52, "lowest_empty": -3.01}, "HSE06-D3(BJ)": {"highest_filled": -4.82, "lowest_empty": -2.86}}, "dipole_e_Å": 0.43}, {"state": "the arriving gas", "is": "a molecule of MoO₂Cl₂", "lengths_Å": {"Mo89–Cl93": 2.25}, "bonded_neighbours_Å": {"Mo89": "O90 1.68, O91 1.68, Cl93 2.25, Cl92 2.25", "Cl93": "Mo89 2.25"}, "loewdin_charges_e": {"Mo89": 1.56, "Cl93": -0.27, "mean of all atoms": 0.04}, "homo_lumo_gap_eV": {"r²SCAN+rVV10": 4.18, "HSE06-D3(BJ)": 5.28}}, {"state": "the path's start", "is": "a minimum", "energy_eV": -1.19, "lengths_Å": {"Mo89–N86": 2.24, "N86–H87": 1.03, "Mo89–Cl93": 2.35, "H87–Cl93": 2.9, "H87–N73": 2.34}, "stiff_vibrations_per_cm": [1553, 1568, 3304, 3481, 3486, 3592], "bonded_neighbours_Å": {"N73": "H74 1.01, H75 1.01, Si49 1.75", "N86": "H88 1.02, H87 1.03, Si56 1.83, Mo89 2.24", "H87": "N86 1.03", "Mo89": "O90 1.70, O91 1.70, N86 2.24, Cl92 2.30, Cl93 2.35", "Cl93": "Mo89 2.35"}, "loewdin_charges_e": {"N73": -0.85, "N86": -0.75, "H87": 0.33, "Mo89": 1.57, "Cl93": -0.38, "mean of all atoms": 0.04}, "gap_eV": {"r²SCAN+rVV10": 0.73, "HSE06-D3(BJ)": 1.34}, "dipole_e_Å": 0.0}, {"state": "saddle 1", "is": "a saddle", "energy_eV": -0.69, "lengths_Å": {"Mo89–N86": 2.14, "N86–H87": 1.42, "Mo89–Cl93": 2.38, "H87–Cl93": 3.08, "H87–N73": 1.24}, "angles_deg": {"H87–N86–Mo89": 99, "Cl93–Mo89–N86": 77}, "imaginary_wavenumber_per_cm": 921, "stiff_vibrations_per_cm": [1512, 1584, 1645, 3431, 3488, 3527], "bonded_neighbours_Å": {"N73": "H74 1.02, H75 1.02, H87 1.24, Si49 1.85", "N86": "H88 1.02, Si56 1.78, Mo89 2.14", "H87": "N73 1.24", "Mo89": "O91 1.70, O90 1.70, N86 2.14, Cl92 2.33, Cl93 2.38", "Cl93": "Mo89 2.38"}, "loewdin_charges_e": {"N73": -0.69, "N86": -0.83, "H87": 0.3, "Mo89": 1.58, "Cl93": -0.42, "mean of all atoms": 0.04}, "gap_eV": {"r²SCAN+rVV10": 1.11, "HSE06-D3(BJ)": 1.72}, "dipole_e_Å": -0.16}, {"state": "intermediate 1", "is": "a minimum", "energy_eV": -1.07, "lengths_Å": {"Mo89–N86": 1.98, "N86–H87": 3.41, "Mo89–Cl93": 2.56, "H87–Cl93": 2.19, "H87–N73": 1.04}, "stiff_vibrations_per_cm": [1413, 1605, 1619, 3074, 3232, 3363, 3510], "bonded_neighbours_Å": {"N73": "H75 1.03, H74 1.03, H87 1.04, Si49 1.89", "N86": "H88 1.01, Si56 1.74, Mo89 1.98", "H87": "N73 1.04", "Mo89": "O90 1.71, O91 1.72, N86 1.98, Cl92 2.30, Cl93 2.56", "Cl93": "Mo89 2.56"}, "loewdin_charges_e": {"N73": -0.62, "N86": -0.83, "H87": 0.34, "Mo89": 1.57, "Cl93": -0.52, "mean of all atoms": 0.04}, "gap_eV": {"r²SCAN+rVV10": 1.51, "HSE06-D3(BJ)": 1.96}, "dipole_e_Å": -0.28}, {"state": "saddle 2", "is": "a saddle", "energy_eV": -0.79, "lengths_Å": {"Mo89–N86": 1.9, "N86–H87": 3.5, "Mo89–Cl93": 3.5, "H87–Cl93": 1.87, "H87–N73": 1.09}, "angles_deg": {"H87–N86–Mo89": 82, "Cl93–Mo89–N86": 59}, "imaginary_wavenumber_per_cm": 46, "stiff_vibrations_per_cm": [1413, 1588, 1595, 2351, 2780, 3293, 3402], "bonded_neighbours_Å": {"N73": "H75 1.02, H74 1.03, H87 1.09, Si49 1.86", "N86": "H88 1.06, Si56 1.74, Mo89 1.90", "H87": "N73 1.09", "Mo89": "O91 1.70, O90 1.71, N86 1.90, Cl92 2.26", "Cl93": "none"}, "loewdin_charges_e": {"N73": -0.64, "N86": -0.8, "H87": 0.31, "Mo89": 1.6, "Cl93": -0.59, "mean of all atoms": 0.04}, "gap_eV": {"r²SCAN+rVV10": 1.52, "HSE06-D3(BJ)": 1.98}, "dipole_e_Å": -0.35}, {"state": "the path's end", "is": "a minimum", "energy_eV": -0.92, "lengths_Å": {"Mo89–N86": 1.9, "N86–H87": 3.68, "Mo89–Cl93": 4.37, "H87–Cl93": 1.9, "H87–N73": 1.08}, "stiff_vibrations_per_cm": [1368, 1591, 1619, 2443, 2715, 3214, 3487], "bonded_neighbours_Å": {"N73": "H75 1.02, H74 1.03, H87 1.08, Si49 1.87", "N86": "H88 1.06, Si56 1.74, Mo89 1.90", "H87": "N73 1.08", "Mo89": "O90 1.69, O91 1.70, N86 1.90, Cl92 2.28", "Cl93": "none"}, "loewdin_charges_e": {"N73": -0.64, "N86": -0.81, "H87": 0.32, "Mo89": 1.6, "Cl93": -0.58, "mean of all atoms": 0.04}, "gap_eV": {"r²SCAN+rVV10": 1.53, "HSE06-D3(BJ)": 1.98}, "dipole_e_Å": -0.32}, {"state": "the surface after the step", "is": "a minimum", "lengths_Å": {"Mo89–N86": 1.91}, "stiff_vibrations_per_cm": [1578, 3235, 3486, 3569], "bonded_neighbours_Å": {"N73": "H74 1.01, H75 1.01, Si49 1.76", "N86": "H88 1.03, Si56 1.77, Mo89 1.91", "Mo89": "O90 1.69, O91 1.70, N86 1.91, Cl92 2.28"}, "loewdin_charges_e": {"N73": -0.84, "N86": -0.8, "Mo89": 1.6, "mean of all atoms": 0.04}, "gap_eV": {"r²SCAN+rVV10": 1.51, "HSE06-D3(BJ)": 1.95}, "band_edges_from_the_vacuum_eV": {"r²SCAN+rVV10": {"highest_filled": -5.01, "lowest_empty": -3.51}, "HSE06-D3(BJ)": {"highest_filled": -5.29, "lowest_empty": -3.34}}, "dipole_e_Å": 0.11}, {"state": "the leaving gas", "is": "a molecule of HCl", "lengths_Å": {"H87–Cl93": 1.28}, "stiff_vibrations_per_cm": [2974], "bonded_neighbours_Å": {"H87": "Cl93 1.28", "Cl93": "H87 1.28"}, "loewdin_charges_e": {"H87": 0.28, "Cl93": -0.19, "mean of all atoms": 0.05}, "homo_lumo_gap_eV": {"r²SCAN+rVV10": 7.77, "HSE06-D3(BJ)": 8.29}}]}, "structures": {"about": "Positions in Å of the reacting groups and the atoms that hold them, with the vacuum along +z. The slab is periodic in its plane, so two bonded atoms may be printed a cell apart. The minima and saddles are r²SCAN+rVV10's.", "the path's start": "Si49 3.22 4.87 14.99; Si56 0.58 2.17 14.89; N73 2.66 4.99 16.64; H74 3.34 5.19 17.36; H75 1.82 5.54 16.80; N86 0.47 2.58 16.67; H87 1.33 3.08 16.92; H88 0.47 1.72 17.23; Mo89 -1.13 3.88 17.54; O90 -0.39 5.12 16.64; O91 -2.21 3.01 16.57; Cl92 -2.54 5.01 18.97; Cl93 -0.09 2.98 19.44", "saddle 1": "Si49 3.21 4.83 14.85; Si56 0.65 2.23 14.96; N73 2.49 4.84 16.56; H74 3.17 4.82 17.31; H75 1.85 5.62 16.72; N86 0.75 2.84 16.62; H87 1.75 3.85 16.64; H88 1.02 2.12 17.29; Mo89 -0.87 3.98 17.45; O90 -0.38 5.26 16.43; O91 -2.03 3.02 16.66; Cl92 -2.24 5.09 18.97; Cl93 0.40 3.39 19.38", "saddle 2": "Si49 3.24 4.94 14.85; Si56 0.58 2.09 14.94; N73 2.82 5.60 16.53; H74 3.50 6.33 16.81; H75 1.87 5.99 16.57; N86 0.38 2.39 16.64; H87 2.82 4.81 17.27; H88 1.29 2.48 17.16; Mo89 -0.74 3.69 17.44; O90 -0.19 5.25 16.97; O91 -2.21 3.39 16.64; Cl92 -1.06 3.51 19.67; Cl93 2.60 3.34 18.41", "the path's end": "Si49 3.28 4.93 14.84; Si56 0.51 2.13 14.98; N73 2.99 5.59 16.56; H74 3.75 6.23 16.82; H75 2.11 6.10 16.66; N86 0.09 2.49 16.64; H87 2.94 4.73 17.22; H88 0.97 2.73 17.19; Mo89 -1.54 2.96 17.49; O90 -1.36 4.56 18.02; O91 -2.75 2.92 16.29; Cl92 -2.02 1.74 19.35; Cl93 2.81 2.95 17.85"}, "run_times": ["search for the step's paths with the learned potential PET-MAD and D3(BJ) (93 atoms): 3,336 s on 16 vCPUs (AMD EPYC).", "first guesses at the step's saddles with the learned potential PET-MAD and D3(BJ) (93 atoms): 420 s on 16 vCPUs (AMD EPYC).", "searches for saddles and their ends with a learned potential, and not DFT, 3 runs (93 atoms): 21 to 291 s each on one shared H100.", "turning groups about their bonds, with no energies: 2 s on 4 vCPUs (AMD EPYC).", "relaxations with a learned potential, and not DFT, 2 runs (91 to 93 atoms): 13 to 32 s each on one shared H100.", "checks of the proposed structures with the learned potential PET-MAD and D3(BJ), 2 runs (93 atoms): 26 to 203 s each on 8 vCPUs (AMD EPYC).", "r²SCAN+rVV10 relaxation in our DFT code, with the learned potential PET-MAD choosing the steps, 11 runs (88 to 93 atoms): 57 to 166 s each on 16 vCPUs (AMD EPYC, Intel Xeon).", "r²SCAN+rVV10 single point in our DFT code, with a search for lower electronic states, 16 runs (88 to 93 atoms): 55 to 190 s each on 16 vCPUs (AMD EPYC).", "r²SCAN+rVV10 relaxation of a molecule in our DFT code, with the learned potential PET-MAD choosing the steps, 2 runs (2 to 5 atoms): 17 to 31 s each on 8 vCPUs (AMD EPYC).", "r²SCAN+rVV10 single point of a molecule in our DFT code, with a search for lower electronic states, 2 runs (2 to 5 atoms): 17 to 25 s each on 8 vCPUs (AMD EPYC).", "r²SCAN+rVV10 search for saddles and their ends in our DFT code, with the learned potential PET-MAD choosing the steps (93 atoms): 1,480 s on 16 vCPUs (AMD EPYC).", "search for the lowest product with the learned potential PET-MAD and D3(BJ) (93 atoms): 402 s on 16 vCPUs (AMD EPYC).", "rev-vdW-DF2 single point of a molecule in our DFT code, with a search for lower electronic states, 2 runs (2 to 5 atoms): 18 to 23 s each on 8 vCPUs (AMD EPYC).", "RPBE single point of a molecule in our DFT code, with a search for lower electronic states, 2 runs (2 to 5 atoms): 9 to 12 s each on 8 vCPUs (AMD EPYC).", "HSE06-D3(BJ) single point of a molecule in our DFT code, with a search for lower electronic states, 2 runs (2 to 5 atoms): 11 to 19 s each on 8 vCPUs (AMD EPYC).", "rev-vdW-DF2 single point in our DFT code, with a search for lower electronic states, 2 runs (88 to 93 atoms): 85 to 117 s each on 16 vCPUs (AMD EPYC).", "RPBE single point in our DFT code, with a search for lower electronic states, 2 runs (88 to 93 atoms): 45 to 55 s each on 16 vCPUs (AMD EPYC).", "HSE06-D3(BJ) single point in our DFT code, with a search for lower electronic states, 2 runs (88 to 93 atoms): 13 to 16 s each on one H200.", "rev-vdW-DF2 single points on 5 structures in our DFT code, with a search for lower electronic states (93 atoms): 476 s on 16 vCPUs (AMD EPYC).", "RPBE single points on 5 structures in our DFT code, with a search for lower electronic states (93 atoms): 363 s on 16 vCPUs (AMD EPYC).", "HSE06-D3(BJ) single points on 5 structures in our DFT code, with a search for lower electronic states (93 atoms): 70 s on one H200.", "r²SCAN+rVV10 force constants by finite differences in our DFT code, 7 runs (88 to 93 atoms): 484 to 1,094 s each on 16 vCPUs (AMD EPYC).", "r²SCAN+rVV10 force constants by finite differences in our DFT code, 2 runs (2 to 5 atoms): 46 to 70 s each on 8 vCPUs (AMD EPYC).", "ωB97M-V single point in our DFT code, with a search for lower electronic states (93 atoms): 46 s on one H200.", "single points of a molecule or a capped cluster in HSE06-D3(BJ), ωB97M-V, r²SCAN+rVV10, in a triple-zeta basis, in our DFT code, 9 runs (2 to 20 atoms): 6 to 66 s each on 8 vCPUs (AMD EPYC).", "CCSD(T) of a molecule or a capped cluster in a triple-zeta basis, with MP2 in a quadruple-zeta one, in our DFT code, 2 runs (2 to 15 atoms): 7 to 59 s each on 8 vCPUs (AMD EPYC).", "CCSD(T) of a molecule or a capped cluster in a triple-zeta basis, with MP2 in a quadruple-zeta one, in our DFT code (5 atoms): 16 s on 16 vCPUs (AMD EPYC).", "CCSD(T) of a molecule or a capped cluster in a triple-zeta basis, with MP2 in a quadruple-zeta one, in our DFT code, 6 runs (18 to 20 atoms): 71 to 183 s each on 32 vCPUs (AMD EPYC, Intel Xeon)."]}